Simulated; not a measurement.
{"formula": "SrCaCuO2Cl2", "space_group": "I4mm", "property": "relaxed structure and formation energy", "method": {"name": "r²SCAN", "program": "dft", "known_error": "On oxides and halides in our tests, it missed measured formation enthalpies by 0.07 eV per atom and volumes by 1% on average. Its competing phases and elements may have used any of our builds. Put on one zero, their energies agreed within 0.13 meV per atom in nine of ten, but about one magnetic run in fifty ended in another state."}, "notes": ["A learned potential took the relaxation's first steps, and DFT finished it. No distortion of lower symmetry was looked for, except any that an order of spins or orbitals brings, so the crystal may be unstable against one.", "The hull is built from a list of measured and predicted phases of these elements, in the same method. Most of those were relaxed by a learned potential and then loosely by DFT, which in a few left the potential's cell as it was.", "In our tests the cohesive energies of 22 transition metals missed by 0.4 eV per atom on average, and a compound carries its elements' errors in proportion.", "A label such as Cl1 counts that element's sites, in the structure's order.", "Our list of phases has no other structure of this formula, so none was compared.", "Its gap is called direct or indirect in the zone of the magnetic cell, which is twice as large as the crystal's primitive cell and folds its bands.", "r²SCAN can choose the wrong magnetic order, or give one to a crystal that really has none."], "caution": "Some of these results are doubtful; see the notes after them.", "structure": {"cell": {"a": 3.901, "c": 15.577}, "sites": [["Sr", "2a", 0, 0, 0], ["Ca", "2a", 0, 0, 0.2083], ["Cu", "2a", 0, 0, 0.6126], ["O", "4b", 0, 0.5, 0.1126], ["Cl", "2a", 0, 0, 0.4249], ["Cl", "2a", 0, 0, 0.7877]], "relaxed_in": "r²SCAN", "before_relaxation": {"source": "a calculated one from the Open Quantum Materials Database", "space_group": "I4mm", "cell": {"a": 3.909, "c": 15.278}, "sites": [["Sr", "2a", 0, 0, 0], ["Ca", "2a", 0, 0, 0.2126], ["Cu", "2a", 0, 0, 0.6145], ["O", "4b", 0, 0.5, 0.1143], ["Cl", "2a", 0, 0, 0.4241], ["Cl", "2a", 0, 0, 0.7916]]}}, "values": {"formation_energy_eV_per_atom": -2.359, "energy_above_hull_meV_per_atom": 14, "cohesive_energy_eV_per_atom": 4.65, "band_gap_eV": 0.66, "gap_is_direct": false, "least_direct_gap_eV": 1.24, "density_g_per_cm3": 4.12, "volume_Å3_per_atom": 16.94, "magnetic_order": "antiferromagnetic", "kind_of_order_is_decided_in_this_method": true, "net_moment_μB_per_formula_unit": 0.0, "dimensions_of_bonding": 3, "is_polar": true, "nearest_neighbours_Å": {"Cu–O": 1.95, "Ca–O": 2.46, "Sr–O": 2.62, "Cu–Cl": 2.73}, "neighbours": {"Sr": "4 O at 2.62 Å, 5 Cl (4 at 3.00 and 1 at 3.31 Å), 1 Ca at 3.24 Å and 4 Cu at 3.27 Å", "Ca": "4 O at 2.46 Å, 5 Cl (4 at 3.02 and 1 at 3.37 Å), 4 Cu at 3.14 Å and 1 Sr at 3.24 Å", "Cu": "4 O at 1.95 Å and 2 Cl at 2.73 and 2.92 Å [CuO₄Cl₂ octahedron, uneven bonds]", "O": "2 Cu at 1.95 Å (180° apart), 2 Ca at 2.46 Å and 2 Sr at 2.62 Å", "Cl1": "1 Cu at 2.92 Å, 4 Sr at 3.00 Å and 1 Ca at 3.37 Å", "Cl2": "1 Cu at 2.73 Å, 4 Ca at 3.02 Å and 1 Sr at 3.31 Å"}, "shortest_distances_of_other_pairs_Å": {"Sr–Sr": 3.9, "Ca–Ca": 3.9, "Cu–Cu": 3.9}, "lowest_mixture_of_other_formulas": [{"formula": "SrCl2", "space_group": "Fm-3m", "share_of_atoms": 0.429, "formation_energy_eV_per_atom": -2.853, "structure_is_from": "the Materials Project"}, {"formula": "Ca2CuO3", "space_group": "Immm", "share_of_atoms": 0.343, "formation_energy_eV_per_atom": -2.418, "structure_is_from": "the Materials Project"}, {"formula": "CaCu3O4", "space_group": "Pm-3n", "share_of_atoms": 0.229, "formation_energy_eV_per_atom": -1.402, "structure_is_from": "the Materials Project"}], "energy_above_that_mixture_meV_per_atom": 14}, "notes_on_the_results": {"notes": ["Through its 4 O and 5 Cl, Sr shares faces with 4 Sr, 1 Ca and 4 Cu, edges with 4 Ca, and corners with 4 Sr, 4 Ca and 1 Cu. Through its 4 O and 5 Cl, Ca shares faces with 1 Sr, 4 Ca and 4 Cu, edges with 4 Sr, and corners with 4 Sr, 4 Ca and 1 Cu. Through its 4 O and 2 Cl, Cu shares faces with 4 Sr and 4 Ca, and corners with 1 Sr, 1 Ca and 4 Cu (Cu–O–Cu 180°).", "The formation energy is relative to fcc Sr (ferromagnetic in r²SCAN, unlike the real metal; the moments lower that metal by about 8 meV per Sr atom), fcc Ca, fcc Cu, O₂ molecules and Cl₂ molecules.", "Without a U, the gap in r²SCAN of a compound with moments on an open d shell can be several times too narrow."]}, "run_times": {"relaxation_and_ground_state": ["The learned potential PET-MAD, first guess at the structure, which DFT may not use (7 atoms): 7 s on 4 vCPUs (Intel Xeon).", "r²SCAN single point, 13 runs: from 7 s (7 atoms, 144 k-points, light settings) to 59 s (7 atoms, 800 k-points, spin-polarised) on 4 vCPUs (Intel Xeon), summing to 5.1 min.", "r²SCAN single point, 2 runs (14 atoms, spin-polarised): 13 s (100 k-points, light settings) and 15 s (200 k-points) on 16 vCPUs (Intel Xeon).", "r²SCAN relaxation, 6 runs (spin-polarised): from 7 s (7 atoms, 400 k-points, 5 steps) to 27 s (14 atoms, 72 k-points, 4 steps) on 16 vCPUs, summing to 80 s.", "r²SCAN single point with band energies, 3 runs (14 atoms, 200 k-points, spin-polarised): from 15 s (bands at 34 k-points) to 47 s (bands at 106 k-points) on 16 vCPUs (Intel Xeon), summing to 84 s.", "Together these used 72 vCPU-minutes."]}}